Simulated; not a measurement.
{"formula": "Ca2NiPd3Ge4", "space_group": "P-4m2", "property": "plasma frequency and Fermi velocity", "method": {"name": "r²SCAN", "program": "The DFT code and BoltzTraP2 26.3.1", "known_error": "In our tests on 28 metals, its plasma frequencies missed the measured ones by 13% in the median and were mostly too high, most of all in the magnets Fe and FeSn, at 1.7 and 2.6 times the measured."}, "notes": ["BoltzTraP2 interpolated the bands from 720 irreducible k-points. The sums over the Fermi surface are at 300 K, without spin–orbit coupling. The plasma frequency is Drude's, unscreened. All electrons are taken to have one mean free path λ, which isn't calculated. Correlations that make electrons heavier are left out."], "values": {"plasma_frequency_eV": 5.19, "rms_fermi_velocity_1e5_m_per_s": 6.43, "resistivity_times_mean_free_path_1e-16_ohm_m2": 12.0, "lowest_plasma_frequency_eV": 3.25, "highest_plasma_frequency_eV": 5.93, "resistivity_times_mean_free_path_along_best_axis_1e-16_ohm_m2": 9.02, "resistivity_times_mean_free_path_along_worst_axis_1e-16_ohm_m2": 36.3}, "structure": {"cell": {"a": 4.213, "c": 10.282}, "sites": [["Ca", "2g", 0, 0.5, 0.2468], ["Ni", "1a", 0, 0, 0], ["Pd", "1b", 0.5, 0.5, 0], ["Pd", "2g", 0, 0.5, 0.6371], ["Ge", "1c", 0.5, 0.5, 0.5], ["Ge", "1d", 0, 0, 0.5], ["Ge", "2g", 0, 0.5, 0.8797]], "relaxed_in": "r²SCAN", "starting_structure": "a calculated one from the Alexandria database"}, "ground_state": {"method": "r²SCAN", "program": "dft", "energy_above_hull_meV_per_atom": 54, "magnetic_order": "none"}, "notes_on_the_results": {"notes": ["The plasma frequency is 5.93 eV in the ab plane and 3.25 along c, with a root mean square of 5.19. On their own k-mesh, these sums have 0.45 states per eV and atom at the Fermi level.", "The resistivity times λ is 9.02 × 10⁻¹⁶ Ω m² in the ab plane and 36.3 along c, with a harmonic mean of 12.0."]}, "run_times": {"this_property": ["r²SCAN single point with band energies (10 atoms, 256 k-points, bands at 50 k-points): 24 s on 4 vCPUs (AMD EPYC).", "r²SCAN single point with band energies, 6 runs (10 atoms, 256 k-points): from 16 s (bands at 126 k-points) to 39 s (bands at 320 k-points) on 16 vCPUs (AMD EPYC), summing to 3.0 min.", "BoltzTraP2, band interpolation and Boltzmann transport, 4 runs (10 atoms, 8 bands): from 5 s (50 irreducible k-points) to 9 s (126 irreducible k-points) on 4 vCPUs, summing to 30 s.", "Together these used 51 vCPU-minutes."]}}